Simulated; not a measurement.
{"formula": "Co2TeO3", "space_group": "C2/c", "property": "dielectric response", "method": {"name": "r²SCAN+U (U = 2.3 eV on Co) finite displacements for the vibrations and the Born charges, by forces and Berry phases, and HSE06 perturbation theory for the electronic permittivity, at 0 K, in its magnetic order", "program": "dft", "known_error": "In our tests of this method on magnetic insulators in which HSE06 gave a value, most of them with a U, the electronic permittivity was typically 5% from the measured one (12 crystals, whose mean errors reached 10%), and the static one typically 7% (15, many measured at room temperature, whose mean errors reached 21%)."}, "notes": ["Perturbation theory here doesn't take r²SCAN with spin, so the electronic permittivity is HSE06's, on the same structure.", "The indices and the reflectance, at normal incidence, hold well below the gap and above the vibrations, and the polarisability is by Clausius and Mossotti's relation. A single permittivity is a mean over directions, and the single index and the reflectance follow from the mean electronic permittivity. The principal indices are listed lowest first, and the birefringence is their spread.", "Tensors have x along a and y in the plane of a and b, and a Born tensor is that of the atom at its site's listed position, with a row for each direction of the field. An element's sites are numbered in the structure's order.", "The listed frequencies are harmonic, at Γ and transverse, with each degenerate set given once. Stability away from Γ wasn't calculated.", "The values leave out spin–orbit coupling.", "The remaining notes are on the crystal's structure and ground state.", "In our tests on oxides, the gap in r²SCAN with a U missed measured ones by 0.5 eV on average, and was about as often too wide as too narrow.", "r²SCAN+U can choose the wrong magnetic order, or give one to a crystal that really has none."], "caution": "Some of these results are doubtful; see the notes after them.", "values": {"static_permittivity": 15.4, "electronic_permittivity": 6.73, "ionic_permittivity": 8.66, "refractive_index": 2.59, "principal_refractive_indices": [2.319, 2.487, 2.935], "birefringence": 0.615, "reflectance_below_the_gap": 0.197, "electronic_polarisability_Å3_per_formula_unit": 13.2, "static_permittivity_tensor": [[16.4, 0, 3.9], [0, 8.37, 0], [3.9, 0, 21.4]], "electronic_permittivity_tensor": [[6.64, 0, -0.95], [0, 5.38, 0], [-0.95, 0, 8.16]], "born_charges_e": [{"site": "Co", "mean": 2.4, "tensor": [[2.45, -0.65, -0.06], [-0.54, 2.04, -0.49], [-0.21, -0.64, 2.72]]}, {"site": "Te", "mean": 1.9, "tensor": [[3.81, 0, 1.0], [0, 1.19, 0], [0.52, 0, 0.71]]}, {"site": "O1", "mean": -2.0, "tensor": [[-2.74, 0, -0.2], [0, -1.93, 0], [0.46, 0, -1.34]]}, {"site": "O2", "mean": -2.35, "tensor": [[-2.98, 0.2, -0.34], [-0.37, -1.67, 0.51], [-0.29, 0.26, -2.41]]}], "infrared_active_frequencies_cm-1": [102, 107, 124, 167, 183, 243, 284, 310, 347, 351, 417, 504, 511, 557, 625], "permittivity_that_each_adds": [1.16, 0.0, 1.09, 1.72, 0.22, 0.51, 0.0, 0.81, 0.33, 1.53, 0.1, 0.77, 0.35, 0.0, 0.08], "other_optical_frequencies_cm-1": [79, 89, 104, 132, 143, 171, 173, 211, 272, 281, 337, 347, 384, 416, 519, 540, 577, 634], "highest_polar_longitudinal_frequency_cm-1": 654}, "structure": {"cell": {"a": 10.802, "b": 5.544, "c": 6.579, "beta": 121.24}, "sites": [["Co", "8f", 0.1817, 0.1299, 0.2776], ["Te", "4e", 0, 0.5805, 0.25], ["O", "4e", 0, 0.2216, 0.25], ["O", "8f", 0.2251, 0.4896, 0.3792]], "relaxed_in": "r²SCAN+U (U = 2.3 eV on Co)", "starting_structure": "a calculated one from the Alexandria database"}, "ground_state": {"method": "r²SCAN+U", "program": "dft", "energy_above_hull_meV_per_atom": 250, "magnetic_order": "antiferromagnetic"}, "notes_on_the_results": {"notes": ["Of the 8.66 that the ions add to the mean permittivity, 1.72 comes from the vibration at 167 cm⁻¹ (kinetic energy 84% O and 15% Te), 1.53 from that at 351 cm⁻¹ (88% O) and 1.16 from that at 102 cm⁻¹ (53% Co and 39% Te). The polar vibrations' mean frequency, weighted by what each adds and taken over inverse squares, is 174 cm⁻¹.", "The lowest optical vibration's kinetic energy is 57% Te, 33% Co and 10% O, and the highest one's 98% O.", "Where the gap without exact exchange is narrow or closed, as it is here, HSE06's electronic permittivity can be far off.", "Whether it has a gap depends on its magnetic state, since it is a metal in at least one other that was tried.", "The structure's symmetry forbids piezoelectricity.", "For comparison, the crystal was relaxed again and calculated wholly in PBEsol, with a U of 3.32 eV on Co. Its volume there is 5.7% smaller. Its gap on the k-mesh is then 0.86 eV. That gives a mean electronic permittivity of 10.29 and a static one of 20.7, with the lowest vibration at 82 cm⁻¹. That relaxation, and any run in PBEsol with phonons or Berry phases, count in this record's times, but not in its values."]}, "run_times": {"this_property": ["r²SCAN+U finite-difference Γ-point phonons with their ground state (24 atoms, 72 k-points, spin-polarised): 21 min on 16 vCPUs (Intel Xeon).", "r²SCAN+U single point with Berry-phase polarisation, 19 runs (24 atoms, 168 k-points, spin-polarised): 31 s to 4.8 min each on 16 vCPUs, summing to 58 min.", "HSE06 single point (24 atoms, 24 k-points, spin-polarised): 15 min on 16 vCPUs (Intel Xeon).", "HSE06 DFPT permittivity and Born charges with their ground state (24 atoms, 24 k-points, further k-points of its own for the field's response, spin-polarised): 98 min on 32 vCPUs (Intel Xeon).", "PBEsol+U single point, 4 runs (24 atoms, spin-polarised): from 7 s (18 k-points, light settings) to 16 s (24 k-points) on 4 vCPUs (AMD EPYC), summing to 44 s.", "PBEsol+U single point, 2 runs (24 atoms, spin-polarised): 18 s (120 k-points) and 21 s (128 k-points) on 16 vCPUs (AMD EPYC).", "PBEsol+U search for the lowest filling of the orbitals, 2 runs (24 atoms, 8 k-points, spin-polarised, light settings): 14 to 41 s each on 4 vCPUs (AMD EPYC).", "PBEsol+U relaxation (24 atoms, 60 k-points, spin-polarised, 10 steps): 29 s on 16 vCPUs (AMD EPYC).", "PBEsol+U single point with band energies, 3 runs (24 atoms, 120 k-points, spin-polarised): from 23 s (bands at 43 k-points) to 56 s (bands at 146 k-points) on 16 vCPUs (AMD EPYC), summing to 1.8 min.", "PBEsol+U DFPT Γ-point phonons, permittivity and Born charges with their ground state (24 atoms, 72 k-points, further k-points of its own for the field's response, spin-polarised): 16 min on 16 vCPUs (Intel Xeon).", "Together these used 82 vCPU-hours."]}}